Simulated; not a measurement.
{"property": "XPS core-level shifts at a defect", "host": "bulk 2H-WS₂", "formula": "WS2", "space_group": "P6_3/mmc", "defect": "Cl on a site of S next to Ta on a site of W", "symbol": "Cl_S–Ta_W(0)", "charge": 0, "series": ["Core-level shifts of Cl in bulk 2H-WS₂", "Core-level shifts of Ta in bulk 2H-WS₂", "Core-level shifts of the host's atoms around a guest on a site of S next to Ta on a site of W in bulk 2H-WS₂"], "method": "Every value is calculated by DFT, and not measured, in the plane-wave PAW program VASP 6.6.1. The cell has 120 sites, on the measured lattice (Schutte et al., Journal of Solid State Chemistry, 1987, doi:10.1016/0022-4596(87)90057-0), with one mean-value k-point, a cutoff of 320 eV and the PAW files Cl_GW, S_GW, Ta_pv and W_sv. The start is the lowest state of this charge in an earlier search of many sites, shapes and spins, in r²SCAN and HSE06. Its relaxation is in the meta-GGA r²SCAN, as a closed shell. That state's bonds, charges and core levels are used to choose at most three atoms, within 5.5 Å of the defect. On that structure, r²SCAN, the screened hybrid HSE06 and the GGA PBEsol give each one's binding energy as the difference of two total energies (ΔSCF), without and with a whole core hole. Its electron leaves the cell, the valence electrons relax, and the atoms and the other core electrons are held. The hole has no spin, and there is no spin–orbit coupling. Such an energy holds a constant of the PAW file, so only its shift is given, from a reference in the same supercell. Our own code aligns each cell with the perfect one by its far atoms' core levels, and takes out the potential of a charged defect's images, as Kumagai and Oba's point charges (Phys. Rev. B 89, 195205) in the crystal's calculated static permittivity. Bader charges are from critic2, with the smooth valence density summed in the whole density's basins, so they can differ from all-electron ones. The warm-ups start from neutral atoms' density, which in a charged cell draws a harmless warning from VASP's mixer (BRMIX).", "definitions": "A positive shift is to a higher binding energy. It's that between two peaks of one sample, with one Fermi level, in the limit of few defects. A defect that moves the Fermi level also moves all the peaks together, which isn't counted. A charged defect's own potential is counted, with no screening by free carriers or by a nearby defect of the other sign. The initial-state part is from the Kohn–Sham core level in the ground state, and the screening part is the rest, which is negative where the electrons screen the hole better than at the reference. The final state is the one that an SCF with a closed shell reached, and there are no satellites, widths or intensities. Few atoms lie beside a dilute defect, so a shift doesn't show that its peak could be seen. A small v is a vacancy.", "lab_check": "This method missed its lab check, whose mark was a mean miss of 25%. On 36 shifts of a host's atom with one or two known bonds changed, r²SCAN's mean miss was 0.63 eV, or 56% of the measured shifts' mean size (59% in HSE06 and 52% in PBEsol). Of the 34 that were measured at 0.3 eV or more, it gave 33 the right sign and 1 almost no shift, but it gave the smaller shift of Si–H in silicon the wrong sign. All are lines of O, C, Si, Ge or As, so no metal's line was checked, and none was measured at a lone defect in a bulk crystal. They are of the same bond at a surface, at an interface or in a film, where its strain, screening and charge differ. Our shift was too large in 13 of the 14 where our defect was charged (mostly O–H), and too small in 15 of the 22 where it was neutral. On 6 shifts between two forms of a guest, mostly in heavily doped or implanted samples, r²SCAN's mean miss was 2.55 eV (89%), with every sign right. Most of that miss is from two shifts in SiO₂ between forms of opposite charge, which it made about 2.5 times too large.", "known_error": "In our tests in r²SCAN, a cell about twice as large moved 35 shifts at 16 charged defects by a mean 0.02 eV (1.5% of their mean size) and at most 0.08, and 12 shifts at 6 neutral ones by a mean 0.04 eV (6%) and at most 0.15, at a deep defect in silicon. A cutoff of 600 eV with harder PAW files for the light elements moved 20 shifts by a mean 0.01 eV (0.7%). Like atoms' core levels in the perfect cells differ by up to 0.04 eV, and mostly by under 0.01, so a shift of under 0.1 eV means little. Searching 61 defects again, with three times the random moves, found a lower state at 7 of their 183 stable charges (4%).", "notes": ["In our test on one pair of gas molecules, the frozen core of this PAW file for Ta made the Ta 4f shift 16% larger than all-electron ΔSCF's in PySCF.", "In our tests on a few gas molecules, the frozen core of this PAW file for S made S 2p shifts about 6% larger than all-electron ΔSCF's in PySCF."], "lines": [{"line": "Cl 2p", "atom": "Cl1", "which": "the defect's own Cl", "neighbours_in_r²SCAN": "2 W at 2.47 Å, 1 Ta at 2.50 Å and 4 S at 3.14 to 3.17 Å", "Bader_charge_in_r²SCAN_e": -0.54, "against": "the line of Cl_S(+1) in the same crystal", "shift_eV": {"r²SCAN": -0.58, "HSE06": -0.6, "PBEsol": -0.56}, "agreement_between_methods": "The three methods agree on the sign. They span 0.04 eV, or 7% of their mean size.", "parts_in_r²SCAN_eV": {"initial_state": -0.65, "screening": 0.07}, "alignment_and_images_included_in_r²SCAN_eV": -0.32, "reference_sites_in_r²SCAN": [{"neighbours": "3 W at 2.47 Å and 7 S at 3.16 to 3.17 Å", "Bader_charge_e": -0.51}], "shift_in_r²SCAN_in_a_cell_of_240_sites_eV": -0.55}, {"line": "Ta 4f", "atom": "Ta2", "which": "the defect's own Ta", "neighbours_in_r²SCAN": "5 S at 2.42 to 2.43 Å and 1 Cl at 2.50 Å", "Bader_charge_in_r²SCAN_e": 1.71, "against": "the line of Ta_W(-1) in the same crystal", "shift_eV": {"r²SCAN": 0.72, "HSE06": 0.75, "PBEsol": 0.7}, "agreement_between_methods": "The three methods agree on the sign. They span 0.05 eV, or 7% of their mean size.", "parts_in_r²SCAN_eV": {"initial_state": 0.75, "screening": -0.03}, "alignment_and_images_included_in_r²SCAN_eV": 0.29, "reference_sites_in_r²SCAN": [{"neighbours": "6 S at 2.44 Å", "Bader_charge_e": 1.71}], "shift_in_r²SCAN_in_a_cell_of_240_sites_eV": 0.69}, {"line": "S 2p", "atom": "S7", "which": "the S whose bonds the defect changes most, or one of several such, which is on or near a site of its own, 2.4 Å from the nearest part of the defect", "neighbours_in_r²SCAN": "2 W at 2.41 Å and 1 Ta at 2.43 Å", "Bader_charge_in_r²SCAN_e": -0.75, "against": "the line of S in the perfect crystal", "shift_eV": {"r²SCAN": -0.25, "HSE06": -0.26, "PBEsol": -0.24}, "agreement_between_methods": "The three methods agree on the sign. They span 0.02 eV, or 8% of their mean size.", "parts_in_r²SCAN_eV": {"initial_state": -0.29, "screening": 0.04}, "alignment_and_images_included_in_r²SCAN_eV": -0.03, "reference_sites_in_r²SCAN": [{"neighbours": "3 W at 2.40 Å", "Bader_charge_e": -0.68}], "shift_in_r²SCAN_in_a_cell_of_240_sites_eV": -0.25}], "structure_in_r²SCAN": {"shape": "One Cl lies on a 3-fold site of S, with 2 W at 2.47 Å, 1 Ta at 2.50 Å and 4 S at 3.14 to 3.17 Å. One Ta lies on a 6-fold site of W, with 5 S at 2.42 to 2.43 Å and 1 Cl at 2.50 Å. Those two atoms are 2.50 Å apart.", "largest_force_eV_per_Å": 0.03, "triplet_above_the_closed_shell_at_this_structure_and_k_point_eV": 1.36, "nearest_and_most_shifted_atoms": {"columns": "atom, x, y and z (Å from the defect's middle), Bader charge (e), and initial-state shift (eV; Cl 2p, S 2p, Ta 4f and W 4f) from its own site in the perfect crystal, or for one of the defect's own atoms from its reference", "rows": ["Cl1 -0.001 -0.937 -0.825 -0.54 -0.65", "Ta2 0.001 0.937 0.825 +1.71 +0.75", "S3 -1.597 1.837 2.404 -0.73 -0.27", "S4 1.600 1.837 2.403 -0.73 -0.28", "S5 0.000 -0.942 2.363 -0.75 -0.21", "S6 -1.607 1.838 -0.763 -0.75 -0.28", "S7 1.609 1.839 -0.764 -0.75 -0.29", "W8 -1.605 -1.843 0.818 +1.31 +0.17", "W9 1.604 -1.842 0.818 +1.31 +0.16", "W10 -1.581 3.650 0.818 +1.33 -0.13", "W11 1.585 3.651 0.818 +1.33 -0.13", "S12 1.583 -3.653 -0.754 -0.68 +0.06", "S13 -1.586 -3.656 -0.753 -0.68 +0.07", "W14 3.162 0.900 0.818 +1.33 -0.09", "W15 -3.161 0.902 0.819 +1.33 -0.08", "S16 -3.167 -0.913 -0.751 -0.68 +0.04"]}, "references": {"Cl_S(+1)": "One Cl lies on a 3-fold site of S, with 3 W at 2.47 Å and 7 S at 3.16 to 3.17 Å.", "Ta_W(-1)": "One Ta lies on a 6-fold site of W, with 6 S at 2.44 Å."}, "primitive_cell_Å": ["3.1530 0.0000 0.0000", "-1.5765 2.7306 0.0000", "0.0000 0.0000 12.3230"], "supercell_matrix": [[0, -4, 0], [1, 0, 1], [-5, -3, 0]], "nearest_image_Å": 12.6}, "run_times": ["r²SCAN relaxation in VASP, with core levels and a triplet's single point, 3 runs (120 atoms): 457 to 648 s each on 16 vCPUs (AMD EPYC, Intel Xeon).", "r²SCAN relaxation of the perfect cell in VASP, with core levels (120 atoms): 368 s on 16 vCPUs (AMD EPYC).", "r²SCAN single point in VASP, and its Bader charges in critic2, 4 runs (120 atoms): 146 to 278 s each on 16 vCPUs (AMD EPYC).", "r²SCAN single points without a core hole and with each, in VASP, from a semilocal warm-up, 4 runs (120 atoms): 224 to 439 s each on 16 vCPUs (AMD EPYC, Intel Xeon).", "HSE06 single point without a core hole, in VASP, from a semilocal warm-up, 4 runs (120 atoms): 831 to 998 s each on 16 vCPUs (AMD EPYC).", "HSE06 single point with a core hole, in VASP, from a semilocal warm-up, 6 runs (120 atoms): 635 to 1,151 s each on 16 vCPUs (AMD EPYC, Intel Xeon).", "PBEsol single points without a core hole and with each, in VASP, from a semilocal warm-up, 4 runs (120 atoms): 160 to 308 s each on 16 vCPUs (AMD EPYC, Intel Xeon).", "PBEsol single point without a core hole, in VASP, from a semilocal warm-up (120 atoms): 90 s on 16 vCPUs (Intel Xeon).", "r²SCAN relaxation in VASP, with core levels and a triplet's single point, 3 runs (240 atoms): 1,329 to 2,634 s each on 32 vCPUs (AMD EPYC, Intel Xeon).", "r²SCAN relaxation of the perfect cell in VASP, with core levels (240 atoms): 1,314 s on 32 vCPUs (AMD EPYC).", "r²SCAN single points without a core hole and with each, in VASP, from a semilocal warm-up, 4 runs (240 atoms): 1,525 to 2,378 s each on 32 vCPUs (AMD EPYC)."]}